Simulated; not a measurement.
{"defect": "a dangling bond on O, backed by one Si", "place": "3.7 Å into the amorphous SiO₂ from interface 1, Si(001) under SiO₂", "stack": "SiO₂ on Si(001)", "series": ["the dangling bonds of one stack, in a stack of SiO₂ on Si(001)"], "model": "The clean cell has 258 atoms and is 12.2 × 12.2 Å in the plane. It repeats 18 Å of Si and 12 Å of amorphous SiO₂, with no vacuum. In the plane the Si has r²SCAN's lattice constant (a = 5.444 Å). The film is one small, fully bonded network of about 2.3 g/cm³, which stands in for the glass. The channel's atoms with one, two and three bonds to O number 2, 6 and 2 at interface 1, and 4, 5 and 2 at interface 2. The cell is one of 48 networks that were annealed by switching bonds under a model of springs, with six H atoms on chosen sorts of site. The learned potential PET-MAD relaxed the lowest, and r²SCAN chose among eight for a low energy, a clean gap, a small field in the channel and a usual density. The cell was aged until 47 anneals and pushes with PET-MAD proposed nothing that r²SCAN put 0.01 eV lower. r²SCAN then relaxed its atoms and its period. A real interface has many local structures, and this is only one.", "method": "Plane-wave PAW DFT in our DFT code, with waves that fade out about a cutoff of 510 eV and end at 561, the one k-point (¼, ¼, ¼) and 0.01 eV of Gaussian smearing. The meta-GGA r²SCAN and the screened hybrid HSE06 each relaxed all the atoms, at a fixed lattice. The learned potential PET-MAD, which knows no charge, relaxed 10 starts near this site and proposed 5 forms. Rough neutral single points, and then the relaxed states' orbitals, suggested which charges could be stable with the Fermi level between about -1.6 and 2.7 eV on HSE06's scale below. No charge past ±4 was tried, nor past ±2 in a cell that differs from the clean one only by an O atom or an added H. r²SCAN relaxed the likeliest forms, and some that were built by rule, with the charge 0 or −1. For the bare neutral, HSE06 also had three starts with the O pushed 0.45 Å aside. HSE06 relaxed the lowest of them and further starts, with the charge +1, 0 or −1. Each charge's lowest state was then solved again, in every functional, with a free spin and a search for lower electronic states. A charge counts only if it stays at the defect. Its periodic images are removed by this study's own solution of Komsa and Pasquarello's model, with a Gaussian charge and a fitted dipole between layers of calculated permittivity, lined up at the far atoms. As a check, HSE06 relaxed each state again in a cell of twice the area, without that search. A layer's band edges are calculated apart, in the same functional on a k-mesh, and lined up by the potential at its inner atoms. They are the bulk material's, and lack a thin layer's confinement, though a monolayer's are those of the lone sheet. A crystal's have r²SCAN's shift from spin–orbit coupling, which nothing else has, and a glass's lie in the tails of its bands. No energy has vibrations or temperature.", "known_errors": "Against 10 measured levels of dangling bonds at Si and SiC under SiO₂, HSE06 was 0.58 eV off on average (28% of the gap). That failed our check, as it did no better between like cases than predicting no change. On Si its +1/0 levels were on average 0.31 eV too low (28%), and its 0/−1 levels 0.13 eV too high (12%). On SiC those of a C adatom over a second-layer C, which may not be the measured centre, were 2.01 eV too high (62%). Against 46 measured levels of main-group defects in bulk crystals, placed in the middle of such stacks' channels, HSE06 gave a value for 43, and was 0.13 eV off on average (7% of the gap). That missed our marks, but beat predicting no change between like cases. Against 24 measured levels of transition metals placed likewise, HSE06 was 0.18 eV off on average (13% of the gap). That passed our check. Against 9 measured levels in insulators, which are less surely assigned, HSE06 gave a value for 7, and was 0.54 eV off on average (8% of the insulator's calculated gap), mostly too low. That missed our marks, but beat predicting no change between like cases. Against 36 measured valence offsets at insulators, HSE06 was 0.73 eV off on average (36% of their size), mostly too low. That missed our marks, but beat predicting no change between like cases. HSE06's isotropic hyperfine couplings were a median of 22% from 9 measured ones. That missed our marks, but beat predicting no change between like cases. This stack's HSE06 barrier for holes from Si into amorphous SiO₂, as a mean over its interfaces, is 0.74 eV (17%) under the median of 4 laboratories' measurements. This stack's HSE06 barrier for electrons from the valence edge of Si into amorphous SiO₂, as a mean over its interfaces, is 0.49 eV (12%) under the median of 2 laboratories' measurements. A 4×4 k-mesh moved r²SCAN's formation energies of seven defects by up to 0.03 eV (about 1%) in a stack on Si that is 12 Å wide, and a Si vacancy's by 0.18 eV (about 5%) in one of 11 Å. The search for forms had one round unless the method says two, and it can miss a lower one, above all in a glass. After one round, a harder search put some charge over 0.1 eV lower in r²SCAN in 18 of 70 random defects, by 0.55 eV on average (19% of those formation energies) and up to 1.3. After two, a third round did so in 8 of 50 others, by 0.47 eV on average (23% of those formation energies) and up to 1.0. A state with fewer than two unpaired electrons had our DFT code's light search for lower electronic states, and its standard one lowered none of 180 such states. In 139 defects, VASP's r²SCAN levels on the same structures differed by 0.02 eV on average (0.8% of the first layer's HSE06 gap).", "notes": ["In a cell of twice the area, charge 0 didn't stay at the defect or gave no result, so it may be bound only by the small cell.", "It was made by taking an H atom off, so its formation energy counts from the passivated site.", "The defect may have further levels in its own layer's wider gap, since a charge whose orbital lies in the bands of Si can't be kept on it here.", "At a level outside the gap of Si, one of the two charges would in time give its carrier to those bands. It stays at the defect here, since this thin cell's gap is wider or its own atoms hold it."], "conventions": "Edges, levels and orbitals count from each functional's own valence edge of Si, where that layer comes nearest to the defect. A formation energy has the Fermi level there, and exchanges atoms with H₂ molecules. Atoms keep their numbers in the clean stack. The near atoms' places count from the defect's centre, with z across the layers. Each is at its periodic image nearest that, so a bond may cross the cell's edge. An IAO charge is an atom's charge in our DFT code's intrinsic atomic orbitals. A distortion includes any shift of whole layers against each other, which so small a cell can exaggerate.", "the_site_in_the_clean_stack_in_HSE06": {"atoms": [{"atom": "H141", "bonds_angstrom": ["O 0.960"], "iao_charge": 0.4}, {"atom": "O140", "bonds_angstrom": ["H 0.960", "Si 1.611"], "bond_angles_degrees": [115.2], "iao_charge": -0.85}]}, "band_edges_eV": {"HSE06": {"Si": {"valence": 0.0, "conduction": 1.13}, "amorphous SiO₂": {"valence": -3.67, "conduction": 3.81}}, "HISS": {"Si": {"valence": 0.0, "conduction": 1.41}, "amorphous SiO₂": {"valence": -4.17, "conduction": 4.38}}, "TASK": {"Si": {"valence": 0.0, "conduction": 1.0}, "amorphous SiO₂": {"valence": -3.46, "conduction": 5.04}}, "r²SCAN": {"Si": {"valence": 0.0, "conduction": 0.76}, "amorphous SiO₂": {"valence": -3.08, "conduction": 3.29}}, "G₀W₀ from HSE06, in the bulk crystal, on HSE06's scale, with no like correction to the defect's levels": {"known_error": "G₀W₀'s edges aren't shown to be better than the hybrids'. It has no vertex terms or vibrations, its gap of Si is 1.41 eV, or 26% over the 1.12 measured at room temperature, and a start from r²SCAN made seven crystals' gaps 6 to 15% narrower.", "Si": {"valence": -0.55, "conduction": 0.86}}}, "lowest held charges as the Fermi level rises through the gap of Si": {"HSE06": ["−1"], "HISS": ["−1"], "TASK": ["−1"], "r²SCAN": ["−1"]}, "charge_transition_levels": [{"charges": "0/−1", "eV": {"HSE06": -0.79, "HISS": -0.53, "TASK": -0.93}, "against Si": {"under the valence edge": ["HSE06", "HISS", "TASK"]}, "in_HSE06": {"both_charges_can_be_the_lowest": true, "note": "The two charges differ in their bonds, so the distortion and any relaxation energy include that rebonding, which may have a barrier.", "from the edges of Si, eV": {"over_valence": -0.79, "under_conduction": 1.92}, "from the edges of amorphous SiO₂, eV": {"over_valence": 2.88, "under_conduction": 4.6}, "at the fixed atoms of charge 0": {"vertical_level_eV": 0.93, "relaxation_energy_eV": 1.72}}}], "charge_states": [{"charge": "0", "formation_energy_eV": {"HSE06": 3.17, "HISS": 3.21}, "in_HSE06": {"net_spin_moment_mu_B": 1, "atoms": [{"atom": "O140", "bonds_angstrom": {"Si165": 1.653}, "iao_charge": -0.5, "iao_charge_in_the_clean_stack": -0.85}], "largest_move_of_a_host_atom_angstrom": {"within 5 Å": 0.17, "beyond": 0.12}, "hirshfeld_spins": {"O140": 0.87}, "hyperfine_couplings_MHz": [{"atom": "O140", "isotope": "O-17", "isotropic": -37.0, "principal_values": [-311.7, 99.5, 101.3]}, {"atom": "Si165", "isotope": "Si-29", "isotropic": 40.0, "principal_values": [38.5, 39.8, 41.8]}, {"atom": "O243", "isotope": "O-17", "isotropic": -8.1, "principal_values": [-21.5, -1.5, -1.3]}, {"atom": "O251", "isotope": "O-17", "isotropic": -10.9, "principal_values": [-19.5, -6.7, -6.6]}], "localised_orbitals": [{"eV": -0.13, "spin": "down", "filling": 0.0, "share_on_the_near_atoms": 0.98, "largest_shares": {"O140": 0.83}}], "included_correction_for_periodic_images_eV": 0.0, "near_atoms_angstrom": {"O140": [0.0, 0.0, 0.0], "Si165": [-1.24, -1.09, -0.04], "O243": [-2.54, -0.27, 0.41], "O225": [-1.41, -1.68, -1.52], "O200": [-1.01, -2.35, 0.94], "O251": [1.87, -1.32, -1.56], "H139": [0.32, 2.95, -1.05], "O252": [3.19, -0.29, 0.52], "O241": [2.46, 2.17, 0.04], "Si149": [2.84, -1.63, -0.29], "O193": [2.15, -2.75, 0.65], "O212": [-0.71, -1.32, 3.32], "Si142": [-0.74, -2.69, 2.49], "Si167": [3.43, 1.25, 0.93], "O183": [1.22, 0.42, -3.54], "Si138": [1.64, 3.39, -0.61], "Si131": [2.28, -0.7, -3.01]}}}, {"charge": "−1", "formation_energy_eV": {"HSE06": 2.38, "HISS": 2.67, "r²SCAN": 1.97}, "in_HSE06": {"net_spin_moment_mu_B": 0, "atoms": [{"atom": "O140", "bonds_angstrom": {"Si165": 1.584, "Si149": 1.814}, "bond_angles_degrees": [138.7], "iao_charge": -0.94, "iao_charge_in_the_clean_stack": -0.85}], "new_bonds_angstrom": {"O140–Si149": 1.81}, "largest_move_of_a_host_atom_angstrom": {"within 5 Å": 1.25, "beyond": 0.64}, "included_correction_for_periodic_images_eV": 0.16, "near_atoms_angstrom": {"O140": [0.68, -0.87, 0.22], "Si165": [-0.85, -1.28, 0.06], "O243": [-1.97, -0.19, 0.55], "O225": [-1.31, -1.66, -1.46], "Si149": [2.31, -1.54, -0.18], "H139": [0.65, 2.57, -0.96], "O251": [1.86, -1.49, -1.78], "O200": [-1.15, -2.59, 0.98], "O252": [3.06, -0.25, 0.52], "O193": [2.0, -2.93, 0.68], "O212": [-0.79, -1.43, 3.33], "O241": [3.0, 2.32, 0.03], "Si138": [1.87, 3.29, -0.59], "O183": [1.26, 0.4, -3.61], "Si142": [-0.84, -2.84, 2.54], "Si167": [3.63, 1.16, 0.95], "Si131": [2.33, -0.74, -3.09]}}, "change of HSE06's formation energy in a cell of twice the area, eV": -0.09}], "charges_tried_and_not_held": {"HSE06": {"+1": "a hole lay in the stack's own filled states, wholly or in part"}, "r²SCAN": {"0": "a hole lay in the stack's own filled states, wholly or in part"}}, "agreement_of_the_functionals": {"formation_energies_of_one_sign": "2 of 2"}, "run_times": ["r²SCAN relaxation in our DFT code, 6 runs (257 to 258 atoms): 63 to 459 s each on 16 vCPUs (AMD EPYC).", "search of the defect's forms with the learned potential PET-MAD (257 atoms): 249 s on 16 vCPUs (AMD EPYC).", "r²SCAN single point with a search for lower states in our DFT code, 2 runs (257 to 258 atoms): 119 to 138 s each on 16 vCPUs (AMD EPYC).", "r²SCAN rough single points on the proposed forms in our DFT code, 2 runs (257 atoms): 21 to 88 s each on 16 vCPUs (AMD EPYC).", "HSE06 relaxation in our DFT code, 7 runs (257 to 515 atoms): 20 to 777 s each on one H100.", "HSE06 single point with a search for lower states in our DFT code, 2 runs (257 to 258 atoms): 33 to 34 s each on one H200.", "HSE06 relaxation in our DFT code, 4 runs (257 to 516 atoms): 16 to 136 s each on one H200.", "HSE06 single point with a search for lower states in our DFT code, 2 runs (257 atoms): 68 to 97 s each on one H100.", "HISS single point with a search for lower states in our DFT code (257 atoms): 69 s on one H100.", "HISS single point with a search for lower states in our DFT code, 2 runs (257 to 258 atoms): 53 to 60 s each on one H200.", "TASK single point with a search for lower states in our DFT code (257 atoms): 35 s on one H100.", "TASK single point with a search for lower states in our DFT code (258 atoms): 103 s on 16 vCPUs (AMD EPYC).", "TASK single point with a search for lower states in our DFT code (257 atoms): 11 s on one H200.", "r²SCAN relaxation in our DFT code (258 atoms): 17 s on one H200."]}